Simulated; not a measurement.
{"formula": "Sr2LaAl9", "space_group": "R-3m", "property": "orbital make-up of the electronic states", "method": {"name": "r²SCAN, with Löwdin's projections of the states", "program": "our DFT code", "known_error": "In our tests on 61 crystals, our DFT code and VASP agreed within 0.05 eV on a centre and 1 point on a share nine times in ten, but another choice of orbitals often changes a share by 10 to 60% of itself, and typically moves a centre by 0.1 eV, or by 0.3 for an early metal's d and 0.7 for a metal's p."}, "notes": ["Our DFT code projects the states on free atoms' orbitals, made orthogonal by Löwdin's method, and our own script averages over energy, so counts and shares are approximate.", "A shell's centre is the mean energy of the middle 80% of its filled states, over all its element's atoms, and its marks are the means around their 10% and 90% points. Its count includes its share of the bonds, so a formally empty shell has one too.", "Energies are from the Fermi level, and states are counted down to −12 eV, or −17 for La 5d and Al 3p. A shell may have gaps between its marks, so its centre is a mean and needn't be a level. Weight in a distant band can pull a mark far out, and the centre too.", "Densities of states are of both spins, and are converged to about 5%, except beside narrow peaks and in dips. Those at the Fermi level are averaged over about 0.1 eV, so beside a steep edge they take in its tail.", "The rest of the states lies in shells that aren't named, such as most elements' outer s, or in no orbital, as between the atoms. Most metals' empty p shells aren't projected on, so their neighbours' counts and shares take in part of that weight.", "The empty d shell of Sr is projected on for the shares, and not for the counts.", "The d shells of Sr and La are wide enough to take in part of the neighbours' states, so their weight in the filled states and at the Fermi level can be too high.", "The f shell of La is empty in the free atom, so its count is mixed in from other states, and its weight in the filled states and at the Fermi level depends much on the projection."], "values": {"filled_shells": {"La 5d": {"electrons_per_atom": 2.3, "centre_eV": -2.11, "lower_mark_eV": -6.1, "upper_mark_eV": -0.3}, "La 4f": {"electrons_per_atom": 0.2, "centre_eV": -1.36, "lower_mark_eV": -4.3, "upper_mark_eV": -0.1}, "Al 3p": {"electrons_per_atom": 2.3, "centre_eV": -3.17, "lower_mark_eV": -7.2, "upper_mark_eV": -0.7}}, "states_at_the_fermi_level_per_eV_per_atom": 0.44, "mean_states_per_eV_per_atom_in_ranges_from_the_fermi_level": {"−1.5 to 0 eV": 0.41, "−0.3 to 0 eV": 0.42, "0 to 0.3 eV": 0.41, "0 to 1.5 eV": 0.47}, "shares_at_the_fermi_level_percent": {"Al 3p": 49, "La 5d": 16, "Sr 4d": 13, "La 4f": 3, "the rest": 20}, "states_at_the_fermi_level_per_eV_per_atom_of_its_element": {"Sr 4d": 0.34, "La 5d": 0.83, "La 4f": 0.16, "Al 3p": 0.29}}, "structure": {"cell": {"a": 5.76, "c": 27.08}, "sites": [["Sr", "6c", 0, 0, 0.142], ["La", "3a", 0, 0, 0], ["Al", "3b", 0, 0, 0.5], ["Al", "6c", 0, 0, 0.335], ["Al", "18h", 0.1646, 0.8354, 0.2537]], "relaxed_in": "r²SCAN", "starting_structure": "a calculated one from the Alexandria database"}, "ground_state": {"method": "r²SCAN", "program": "our DFT code", "energy_above_hull_meV_per_atom": 41, "magnetic_order": "none"}, "notes_on_the_results": {"notes": ["Within 1.5 eV of the Fermi level the density of states, per eV and atom and averaged over about 0.1 eV, is highest (0.62) at the upper end of that range. Within 1.5 eV of the Fermi level it is lowest (0.34) at −1.05 eV."]}, "run_times": {"this_property": ["Our DFT code, r²SCAN single point with density of states, 2 runs (12 atoms, 7×7×7 k-mesh, 14×14×14 k-mesh for the density of states): 23 to 24 s each on 16 vCPUs (AMD EPYC).", "Of these, the runs added for the analysis of the shells (methods run: r²SCAN) used 6.1 vCPU-minutes.", "Of these, the runs added for the analysis of the Fermi level (methods run: r²SCAN) used 6.4 vCPU-minutes.", "A calculation may also rest on runs that weren't added for it."]}}